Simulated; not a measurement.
{"formula": "KTl2CdCl5", "space_group": "Immm", "property": "orbital make-up of the electronic states", "method": {"name": "r²SCAN+rVV10, with Löwdin's projections of the states", "program": "our DFT code", "known_error": "In our tests on 61 crystals, our DFT code and VASP agreed within 0.05 eV on a centre and 1 point on a share nine times in ten, but another choice of orbitals often changes a share by 10 to 60% of itself, and typically moves a centre by 0.1 eV, or by 0.3 for an early metal's d and 0.7 for a metal's p."}, "notes": ["Our DFT code projects the states on free atoms' orbitals, made orthogonal by Löwdin's method, and our own script averages over energy, so counts and shares are approximate.", "A shell's centre is the mean energy of the middle 80% of its filled states, over all its element's atoms, and its marks are the means around their 10% and 90% points. Its count includes its share of the bonds, so a formally empty shell has one too.", "In our tests against measurement (in arXiv:1505.05245 and arXiv:2007.11150), r²SCAN put the d states of Zn and Cd 1.6 to 3.2 eV too high.", "Energies are from the valence-band top, and states are counted down to −17 eV. A shell may have gaps between its marks, so its centre is a mean and needn't be a level. Weight in a distant band can pull a mark far out, and the centre too.", "The shares of the highest filled and the lowest empty state are means over any states that are degenerate with them. Those within 0.3 eV can differ, since a flatter band nearby can outweigh that state.", "These states are calculated without spin–orbit coupling, which would split Tl 6p.", "The remaining notes are on the crystal's structure and ground state.", "Without spin–orbit coupling, the gap in r²SCAN+rVV10 of a halide of Tl or Pb is typically about 10% too narrow.", "With spin–orbit coupling a gap in r²SCAN+rVV10 is usually too narrow, so it needn't be nearer the real one than the gap without."], "caution": "Some of these results are doubtful; see the notes after them.", "values": {"filled_shells": {"K 3p": {"electrons_per_atom": 6.0, "centre_eV": -12.69, "lower_mark_eV": -12.7, "upper_mark_eV": -12.6}, "Tl 6s": {"electrons_per_atom": 2.0, "centre_eV": -3.17, "lower_mark_eV": -4.6, "upper_mark_eV": -0.4}, "Tl 6p": {"electrons_per_atom": 0.7, "centre_eV": null, "lower_mark_eV": null, "upper_mark_eV": -1.4}, "Cd 4d": {"electrons_per_atom": 10.0, "centre_eV": -7.13, "lower_mark_eV": -7.4, "upper_mark_eV": -6.4}, "Cl 3p": {"electrons_per_atom": 5.6, "centre_eV": -1.81, "lower_mark_eV": -3.8, "upper_mark_eV": -0.7}}, "shares_within_0.3_eV_of_the_valence_band_top_percent": {"Cl 3p": 69, "Tl 6s": 27, "Cd 4d": 2, "the rest": 1}, "shares_within_0.3_eV_of_the_conduction_band_bottom_percent": {"Tl 6p": 36, "Cl 3p": 10, "the rest": 53}, "shares_of_the_highest_filled_state_percent": {"Cl 3p": 72, "Tl 6s": 26, "Cd 4d": 1, "the rest": 1}, "shares_of_the_lowest_empty_state_percent": {"Tl 6p": 40, "Cl 3p": 8, "the rest": 52}}, "structure": {"cell": {"a": 5.019, "b": 7.239, "c": 15.16}, "sites": [["K", "2a", 0, 0, 0], ["Tl", "4j", 0.5, 0, 0.2931], ["Cd", "2c", 0.5, 0.5, 0], ["Cl", "2d", 0.5, 0, 0.5], ["Cl", "8l", 0, 0.2536, 0.3762]], "relaxed_in": "r²SCAN+rVV10", "starting_structure": "a calculated one from the Alexandria database"}, "ground_state": {"method": "r²SCAN+rVV10", "program": "our DFT code", "energy_above_hull_meV_per_atom": 69, "magnetic_order": "none"}, "notes_on_the_results": {"notes": ["Part of Tl 6p lies far down, among the s bands, which pull its lower mark down to −14.2 eV, and can pull its centre too, which comes out at −4.75 eV, so neither is given as a value.", "The highest energy at which K 3p holds most of the states is −12.64 eV, and the next band begins 2.85 eV above that.", "The rest of the states lies in shells that aren't named, such as most elements' outer s, or in no orbital, as between the atoms. At the conduction-band bottom it is so large that the named shells are a poor description. Most metals' empty p shells aren't projected on, so their neighbours' counts and shares take in part of that weight."]}, "run_times": {"this_property": ["Our DFT code, r²SCAN+rVV10 single point with density of states (9 atoms, 6×6×6 k-mesh, 12×12×12 k-mesh for the density of states): 41 s on 16 vCPUs (Intel Xeon)."]}}